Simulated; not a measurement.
{"formula": "C16H13Cl2N3S", "space_group": "C2/c", "property": "effective masses", "method": {"name": "r²SCAN+rVV10 without spin–orbit coupling or phonons, as the bare bands' conductivity masses, averaged over each edge's carriers at 300 K", "program": "The DFT code and BoltzTraP2 26.3.1"}, "notes": ["A carrier's mass is the harmonic mean over directions.", "The distance to the next band is the least at one k-point, among the states within 0.1 eV of the edge.", "A density-of-states mass gives the effective density of states at 300 K, and can lie under the conductivity mass where a band isn't parabolic.", "Values are capped at 50 mₑ. A heavier mass is only rough, and the interpolation's noise can make it far too light.", "Coordinates of k are in the reciprocal axes of the conventional cell."], "caution": "Some of these results are doubtful; see the notes after them.", "values": {"electron_mass_mₑ": 3.9, "electron_masses_by_direction_mₑ": {"at 7° from the normal to the ab plane": 2.1, "along b": 4.2, "at 7° from a": 21}, "electron_density_of_states_mass_mₑ": 5.2, "effective_density_of_conduction_states_at_300_K_per_cm3": 2.9e+20, "conduction_bottom_at": "Γ", "distance_to_the_next_conduction_band_eV": 0.09, "hole_mass_mₑ": "over 50", "hole_masses_by_direction_mₑ": {"at 3° from a": 34, "at 3° from the normal to the ab plane": "over 50", "along b": "over 50"}, "hole_density_of_states_mass_mₑ": 19, "effective_density_of_valence_states_at_300_K_per_cm3": 2.1e+21, "valence_top_at": "zone-boundary point k = (0, 1, 0)", "distance_to_the_next_valence_band_eV": 0.0}, "structure": {"cell": {"a": 7.624, "b": 17.585, "c": 11.159, "beta": 91.51}, "sites": [["C", "4e", 0, 0.1917, 0.25], ["C", "4e", 0, 0.7924, 0.25], ["C", "8f", 0.0919, 0.0867, 0.8375], ["C", "8f", 0.0943, 0.1648, 0.8381], ["C", "8f", 0.1585, 0.4432, 0.4108], ["C", "8f", 0.1646, 0.4797, 0.8855], ["C", "8f", 0.183, 0.0385, 0.9271], ["C", "8f", 0.2338, 0.4177, 0.5184], ["C", "8f", 0.2436, 0.4309, 0.9679], ["H", "4e", 0, 1.0082, 0.25], ["H", "8f", 0.1194, 0.1581, 0.2455], ["H", "8f", 0.0984, 0.4028, 0.349], ["H", "8f", 0.1115, 0.4568, 0.8022], ["H", "8f", 0.1691, 0.1948, 0.9064], ["H", "8f", 0.2299, 0.3579, 0.542], ["H", "8f", 0.2473, 0.3705, 0.9493], ["N", "4e", 0, 0.9503, 0.25], ["N", "8f", 0.187, 0.0362, 0.4022], ["S", "4e", 0, 0.6959, 0.25], ["Cl", "8f", 0.0175, 0.2482, 0.3822]], "relaxed_in": "r²SCAN+rVV10", "starting_structure": "a measured one from the Crystallography Open Database"}, "ground_state": {"method": "r²SCAN+rVV10", "program": "dft", "energy_above_hull_meV_per_atom": 286, "magnetic_order": "none"}, "notes_on_the_results": {"notes": ["The valence band comes within 0.02 eV of its top at Γ too.", "Holes, whose edge lies at the zone-boundary point k = (0, 1, 0): 33.8 mₑ at 3° from a, 110 at 3° from the normal to the ab plane and 120 along b, with a harmonic mean of 63. Their band comes within 0.02 eV of that edge at Γ, where the gap counts as direct. Their density-of-states mass, with all bands and valleys, is 19.3 mₑ. Two bands meet at the edge, to within 5 meV.", "HSE06 puts a band edge in another valley, so the masses may differ from these.", "The remaining notes are on the crystal's structure and ground state.", "In our tests on crystals of molecules, so narrow a gap in r²SCAN+rVV10 was typically 25 to 40% narrower than HSE06's, which may itself be too narrow."], "on_the_method": {"known_error": "We have no test on crystals of molecules or on bands as narrow as its electrons' and holes', whose masses depend strongly on the functional, and whose real carriers often hop as small polarons."}}, "run_times": {"this_property": ["r²SCAN+rVV10 single point with band energies, 7 runs (70 atoms, 12 k-points): from 13 s (bands at 24 k-points) to 1.9 min (bands at 264 k-points) on 16 vCPUs, summing to 6.0 min.", "BoltzTraP2, band interpolation and Boltzmann transport (70 atoms, 8 bands, 446 irreducible k-points): 8 s on 4 vCPUs (AMD EPYC).", "Together these used 96 vCPU-minutes."]}}